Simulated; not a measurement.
{"material": "amorphous SiO₂/largely crystalline HfO₂ with an oxide layer of 50% Dy and 50% Nd", "family": "dipole layers between amorphous silica and largely crystalline hafnia", "design": {"dopant": "Dy", "codopant": "Nd", "share": 50}, "added_cations_1e14_per_cm2": {"Dy": 3.63, "Nd": 3.63}, "method": "Learned potentials made this structure. NEP89 quenched the two films, and PET-MAD relaxed them, and then, with every mass set to 25 u, melted the middle of the stack at 5000 K, held it at 3200 K for 4.5 ps, cooled it to 1400 K in 9 ps and then to 100 K, and relaxed it. r²SCAN in our DFT code at 500 eV (PAW, Γ point, dipole correction) then relaxed it for up to 12 steps, towards 0.12 eV/Å. Atoms tagged 0 stayed where the potentials put them, and those tagged 2 moved as one body. The undoped stacks' and crystalline oxides' values were calculated beforehand in our DFT code, with the same PAW files. A threshold shift is the vacuum step of a blank, which is the same stack with a layer of HfO₂, less this stack's. The learned potential is poor for open 4f shells, so it melted Y in place of Dy, and only the DFT relaxation tells the two apart. There Dy is trivalent, with its 4f electrons held in the core, so their levels are left out of the gap. The learned potential is poor for open 4f shells, so it melted La in place of Nd, and only the DFT relaxation tells the two apart. There Nd is trivalent, with its 4f electrons held in the core, so their levels are left out of the gap.", "check_against_measurements": "This method missed its check: for six elements, differences between mean shifts were 0.32 V off, where 0.25 was allowed and predicting no change gives 0.44. That supports a large change's direction, and not its size. The other quantities are unchecked. Measured with Dy alone, in other stacks: about −0.25 V from a 1 nm cap, of which an unknown share reached the interface (Van Elshocht et al., Journal of Vacuum Science and Technology B 27, 209, 2009). No measured shift was compared for Nd.", "limits": "There is no silicon channel, gate metal or fixed charge, and the layer was put at the interface by hand. The potentials have no explicit long-range electrostatics. PET-MAD's energies favour large dipoles more than r²SCAN's do, so it probably exaggerates differences between layers. The slab's free faces can set its gap. The melt's height is fixed by an assumed volume for each oxide, which the added thickness mostly repeats.", "note": "This is one small glass. Its step scatters from glass to glass by 0.6 to 1.2 V, depending on the layer, so only the mean of many is a prediction. A state's shares are as our DFT code divides it among the atoms, and another division would give other shares.", "caution": "Some of these results are doubtful; see the notes after them.", "zero_of_the_shifts": "The blank only adds HfO₂ to HfO₂, which should shift nothing, yet its vacuum step lies 0.26 ± 0.05 V from that of the stack with no layer, for an unknown cause. So the zero of these shifts is unsure by about that much, and those from the blank were mostly more negative than the measured ones.", "threshold_shift_of_all_cells_V": {"mean": -0.592, "standard_error": 0.069, "cells": 128, "mean_from_the_stack_with_no_layer": -0.327}, "r2SCAN": {"vacuum_step_hafnia_less_silica_eV": -0.076, "slab_gap_eV": 3.856, "highest_filled_state_shares": {"O": 0.96, "Si": 0.0, "Hf": 0.04, "Dy": 0.0, "Nd": 0.0}, "lowest_empty_state_shares": {"O": 0.65, "Si": 0.16, "Hf": 0.0, "Dy": 0.04, "Nd": 0.15}, "threshold_shift_V": -1.55, "largest_force_left_eV_per_angstrom": 0.116, "dopants": {"Dy": {"effective_coordination_number": 5.36, "oxygen_bond_angstrom": 2.268, "share_of_its_oxygens_on_Si": 0.62, "share_of_its_oxygens_on_Hf": 0.52}, "Nd": {"effective_coordination_number": 4.89, "oxygen_bond_angstrom": 2.366, "share_of_its_oxygens_on_Si": 0.74, "share_of_its_oxygens_on_Hf": 0.47}}, "Si_O_Si_bridges": 37, "oxygens_on_one_Si": 22, "O_O_bonds": 0}, "structure_from_the_learned_potentials": {"cell_angstrom": [10.5, 10.5, 29.0], "elements": "O Si O O O O O O O O O O O Si Si Si O O Si Si O O O O Si Si O Si Si O Si O Si O O O O Si O Si Si O O O Si O O O O O Si O O O O O O O Si O Si O Si O O Si Si Si Si O O O O Hf O O O Hf O O O Hf O O Hf O O Hf Hf O O Hf O O O O Hf O O O O Hf Hf O Hf O Hf Hf O Hf O O O Hf O O Hf O O Hf O O O Hf Hf O Hf O O O O Hf Hf O O Hf O O O O O Hf O O Dy O O O Nd Nd O O O Nd Nd Dy O O O Dy O O Dy O", "tags": "10011000111011110011001000001110011011000111110101101001111000011100110012112122211122112221111112212122222121121222112122112111221221122111222111111111111111111111", "positions_angstrom": [[0.175, 9.667, 11.95], [8.002, 7.991, 5.907], [7.133, 3.147, 7.278], [7.816, 6.596, 9.394], [5.718, 3.696, 13.971], [8.863, 3.274, 5.37], [6.727, 7.056, 5.52], [1.797, 2.548, 8.356], [1.933, 3.041, 12.105], [3.551, 1.532, 14.153], [7.195, 5.345, 15.324], [3.029, 1.208, 6.442], [4.094, 10.38, 16.124], [9.854, 10.105, 10.654], [1.173, 4.157, 11.216], [2.421, 6.993, 15.228], [7.755, 9.486, 5.245], [6.931, 1.698, 5.021], [6.499, 5.091, 13.831], [3.364, 10.456, 14.688], [6.109, 5.636, 7.653], [7.339, 0.576, 7.381], [0.306, 3.419, 10.053], [2.779, 5.827, 8.258], [5.842, 5.8, 6.066], [6.678, 1.872, 8.148], [9.803, 2.257, 7.825], [6.895, 0.259, 5.822], [4.399, 8.886, 9.38], [2.399, 4.853, 18.084], [2.438, 4.317, 16.549], [10.271, 7.116, 8.038], [10.006, 3.238, 6.507], [2.795, 5.385, 15.382], [6.315, 1.538, 12.098], [5.298, 10.439, 5.824], [2.36, 5.262, 10.742], [7.637, 1.741, 11.21], [10.113, 4.796, 6.953], [2.876, 5.554, 6.658], [8.895, 7.682, 8.696], [7.087, 2.101, 9.684], [5.476, 6.391, 13.668], [5.706, 8.003, 9.008], [8.082, 8.861, 15.393], [9.665, 3.987, 14.147], [8.03, 8.326, 7.491], [4.988, 5.747, 9.966], [1.516, 6.285, 6.073], [9.605, 9.268, 15.985], [9.085, 4.232, 12.65], [4.183, 9.732, 7.99], [8.64, 2.88, 11.829], [0.881, 2.665, 5.858], [4.234, 6.1, 5.935], [9.379, 8.814, 9.747], [4.206, 9.736, 13.468], [4.514, 9.754, 10.72], [3.35, 6.059, 9.733], [3.01, 3.944, 6.465], [10.464, 6.344, 6.614], [6.355, 4.455, 5.25], [4.367, 0.51, 7.028], [10.417, 4.938, 11.944], [0.238, 0.708, 9.752], [6.213, 6.464, 9.034], [2.219, 2.569, 6.777], [7.271, 3.165, 5.665], [0.373, 2.163, 9.053], [3.328, 7.696, 10.007], [9.401, 7.14, 5.608], [5.075, 1.674, 7.93], [8.803, 9.955, 18.165], [9.164, 10.119, 23.552], [3.829, 10.011, 19.748], [7.203, 7.944, 16.426], [5.664, 8.655, 22.158], [9.195, 5.932, 19.806], [2.164, 0.878, 21.971], [2.165, 3.404, 22.16], [7.415, 0.912, 23.927], [7.296, 8.545, 18.608], [2.171, 2.256, 18.532], [0.41, 7.271, 20.246], [7.413, 7.537, 22.448], [3.913, 6.163, 23.919], [3.668, 7.693, 16.04], [3.98, 3.283, 18.72], [2.165, 10.12, 23.553], [3.915, 8.971, 23.979], [9.162, 0.873, 21.968], [5.621, 0.578, 19.821], [7.465, 2.058, 20.158], [9.435, 1.901, 18.25], [0.477, 4.809, 19.906], [7.388, 7.299, 20.264], [7.383, 3.311, 18.513], [3.915, 0.913, 23.923], [2.165, 8.653, 22.161], [5.597, 2.055, 18.329], [5.665, 6.129, 21.966], [0.425, 3.291, 18.653], [3.914, 2.288, 22.452], [9.164, 3.398, 22.163], [5.664, 4.872, 23.548], [7.411, 3.723, 23.978], [3.913, 7.539, 22.45], [8.848, 0.823, 16.479], [7.413, 8.971, 23.975], [3.754, 9.083, 17.827], [3.967, 1.987, 20.328], [0.416, 3.72, 23.978], [3.951, 4.748, 20.059], [5.665, 10.122, 23.552], [9.166, 8.65, 22.16], [0.412, 6.161, 23.928], [9.126, 0.605, 19.892], [3.953, 7.213, 20.414], [9.168, 6.122, 21.967], [2.093, 0.628, 19.787], [2.159, 6.127, 21.969], [3.915, 3.722, 23.978], [7.422, 4.796, 19.952], [2.254, 6.203, 19.826], [0.414, 7.533, 22.453], [7.35, 9.977, 20.168], [5.618, 5.956, 19.867], [0.353, 10.039, 19.926], [0.415, 8.97, 23.979], [7.414, 6.164, 23.919], [7.596, 2.468, 16.582], [2.164, 4.871, 23.551], [7.413, 2.285, 22.453], [2.032, 10.111, 17.938], [9.162, 4.475, 18.078], [0.415, 2.285, 22.452], [5.664, 3.405, 22.157], [9.058, 7.174, 18.22], [5.531, 7.29, 18.312], [0.346, 2.07, 20.328], [5.667, 0.879, 21.971], [9.164, 4.87, 23.552], [0.412, 0.91, 23.923], [7.731, 5.145, 12.734], [0.21, 8.851, 13.97], [9.947, 1.206, 14.964], [1.779, 10.241, 14.627], [2.434, 7.449, 13.658], [5.57, 1.988, 15.591], [1.112, 2.324, 14.285], [0.872, 7.193, 15.693], [0.926, 3.719, 16.385], [8.54, 8.097, 14.064], [9.404, 5.54, 15.943], [4.182, 1.288, 11.903], [5.554, 6.39, 16.341], [5.708, 4.62, 18.036], [3.664, 3.265, 16.552], [2.351, 7.579, 18.365], [4.247, 7.846, 12.551], [7.363, 10.361, 15.435], [8.48, 0.376, 11.065], [0.36, 8.612, 18.19], [5.747, 9.826, 18.169]]}, "structure_after_r2SCAN": {"cell_angstrom": [10.5, 10.5, 29.0], "elements": "O Si O O O O O O O O O O O Si Si Si O O Si Si O O O O Si Si O Si Si O Si O Si O O O O Si O Si Si O O O Si O O O O O Si O O O O O O O Si O Si O Si O O Si Si Si Si O O O O Hf O O O Hf O O O Hf O O Hf O O Hf Hf O O Hf O O O O Hf O O O O Hf Hf O Hf O Hf Hf O Hf O O O Hf O O Hf O O Hf O O O Hf Hf O Hf O O O O Hf Hf O O Hf O O O O O Hf O O Dy O O O Nd Nd O O O Nd Nd Dy O O O Dy O O Dy O", "tags": "10011000111011110011001000001110011011000111110101101001111000011100110012112122211122112221111112212122222121121222112122112111221221122111222111111111111111111111", "positions_angstrom": [[0.242, 9.687, 11.79], [8.002, 7.991, 5.907], [7.133, 3.147, 7.278], [7.825, 6.59, 9.385], [5.652, 4.041, 13.839], [8.863, 3.274, 5.37], [6.727, 7.056, 5.52], [1.797, 2.548, 8.356], [1.78, 3.2, 12.061], [3.534, 1.868, 13.926], [7.162, 5.774, 15.092], [3.029, 1.208, 6.442], [4.068, 10.784, 15.917], [9.83, 10.167, 10.591], [1.075, 4.307, 11.128], [2.323, 7.372, 15.046], [7.755, 9.486, 5.245], [6.931, 1.698, 5.021], [6.44, 5.417, 13.641], [3.303, 10.823, 14.509], [6.109, 5.636, 7.653], [7.339, 0.576, 7.381], [0.269, 3.519, 9.956], [2.779, 5.827, 8.258], [5.842, 5.8, 6.066], [6.678, 1.872, 8.148], [9.803, 2.257, 7.825], [6.895, 0.259, 5.822], [4.43, 8.913, 9.369], [2.452, 5.357, 17.776], [2.392, 4.748, 16.286], [10.271, 7.116, 8.038], [10.006, 3.238, 6.507], [2.732, 5.778, 15.086], [6.314, 1.671, 12.101], [5.298, 10.439, 5.824], [2.322, 5.355, 10.713], [7.639, 1.85, 11.22], [10.113, 4.796, 6.953], [2.876, 5.554, 6.658], [8.895, 7.682, 8.696], [7.071, 2.12, 9.673], [5.408, 6.712, 13.439], [5.724, 8.01, 9.012], [8.017, 9.259, 15.139], [9.63, 4.351, 13.991], [8.03, 8.326, 7.491], [4.979, 5.746, 9.937], [1.516, 6.285, 6.073], [9.518, 9.69, 15.762], [9.008, 4.477, 12.505], [4.183, 9.732, 7.99], [8.588, 3.068, 11.759], [0.881, 2.665, 5.858], [4.234, 6.1, 5.935], [9.313, 8.886, 9.692], [4.091, 10.046, 13.294], [4.528, 9.82, 10.678], [3.357, 6.094, 9.724], [3.01, 3.944, 6.465], [10.464, 6.344, 6.614], [6.355, 4.455, 5.25], [4.367, 0.51, 7.028], [10.309, 5.155, 11.722], [0.232, 0.754, 9.705], [6.22, 6.464, 9.04], [2.219, 2.569, 6.777], [7.271, 3.165, 5.665], [0.362, 2.209, 9.045], [3.353, 7.739, 9.984], [9.401, 7.14, 5.608], [5.075, 1.674, 7.93], [8.698, 10.408, 17.896], [9.078, 10.583, 23.25], [3.743, 10.481, 19.486], [7.092, 8.388, 16.164], [5.578, 9.12, 21.856], [9.112, 6.388, 19.504], [2.078, 1.343, 21.67], [2.079, 3.868, 21.858], [7.329, 1.377, 23.626], [7.214, 8.998, 18.335], [2.08, 2.736, 18.259], [0.316, 7.73, 19.936], [7.327, 8.001, 22.146], [3.826, 6.628, 23.617], [3.587, 8.103, 15.776], [3.901, 3.744, 18.45], [2.078, 10.585, 23.251], [3.829, 9.435, 23.677], [9.076, 1.337, 21.667], [5.553, 1.041, 19.537], [7.366, 2.511, 19.84], [9.348, 2.338, 17.944], [0.412, 5.274, 19.552], [7.311, 7.745, 19.973], [7.282, 3.762, 18.198], [3.828, 1.377, 23.621], [2.078, 9.118, 21.859], [5.499, 2.503, 18.007], [5.579, 6.594, 21.665], [0.308, 3.719, 18.354], [3.828, 2.752, 22.15], [9.078, 3.863, 21.861], [5.578, 5.337, 23.246], [7.325, 4.187, 23.676], [3.827, 8.004, 22.148], [8.746, 1.254, 16.185], [7.327, 9.435, 23.673], [3.684, 9.508, 17.622], [3.895, 2.449, 20.03], [0.329, 4.184, 23.676], [3.884, 5.195, 19.805], [5.579, 10.586, 23.25], [9.08, 9.114, 21.858], [0.325, 6.625, 23.626], [9.037, 1.055, 19.602], [3.872, 7.684, 20.102], [9.082, 6.587, 21.665], [2.005, 1.087, 19.492], [2.072, 6.592, 21.667], [3.829, 4.187, 23.676], [7.34, 5.245, 19.637], [2.177, 6.658, 19.535], [0.328, 7.998, 22.151], [7.272, 10.426, 19.912], [5.533, 6.408, 19.58], [0.266, 10.499, 19.627], [0.329, 9.434, 23.678], [7.328, 6.628, 23.618], [7.496, 2.882, 16.288], [2.078, 5.336, 23.249], [7.327, 2.75, 22.152], [1.967, 10.568, 17.662], [9.066, 4.915, 17.766], [0.328, 2.749, 22.15], [5.578, 3.869, 21.856], [8.968, 7.61, 17.916], [5.442, 7.748, 18.037], [0.24, 2.529, 20.031], [5.581, 1.343, 21.669], [9.078, 5.335, 23.25], [0.326, 1.375, 23.622], [7.648, 5.386, 12.514], [0.197, 9.18, 13.858], [9.888, 1.604, 14.713], [1.714, 10.671, 14.492], [2.243, 7.851, 13.485], [5.458, 2.36, 15.42], [1.156, 2.689, 14.238], [0.793, 7.557, 15.58], [0.862, 4.182, 16.159], [8.546, 8.402, 13.886], [9.354, 5.954, 15.69], [4.202, 1.413, 11.788], [5.492, 6.813, 16.085], [5.607, 5.073, 17.737], [3.553, 3.629, 16.249], [2.259, 8.04, 18.094], [4.095, 8.119, 12.415], [7.29, 10.757, 15.113], [8.519, 0.5, 11.094], [0.268, 9.058, 17.916], [5.675, 10.278, 17.921]]}, "notes_on_the_results": {"known_limit": "Where our DFT code holds a lanthanide's 4f shell in the core, it uses pslibrary's PAW files with an added f projector. That projector was set by agreement with VASP, so a repeat in VASP isn't wholly independent. "}, "run_times": ["melt and quench of 2 cells with the learned potential PET-MAD, 64 runs (164 atoms): 3,372 to 6,911 s each on 4 vCPUs (AMD EPYC).", "r²SCAN relaxation in our DFT code, 128 runs (164 atoms): 130 to 1,704 s each on 16 vCPUs (AMD EPYC, Intel Xeon).", "HSE06 single point in our DFT code, 4 runs (164 atoms): 450 to 790 s each on 16 vCPUs (AMD EPYC)."]}